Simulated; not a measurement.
{"property": "core-level binding energies and their shifts (XPS)", "surface": "Ir(111), with a quarter layer of O in fcc hollows (2×2)", "species": "SiMe4 (tetramethylsilane), adsorbed whole. 1 of its H is bonded to 1 Ir of the surface.", "structure_from": "r²SCAN+rVV10 in our DFT code relaxed it, after a search with a learned potential. It's the lowest structure found in which the adsorbate stays whole, and its reactions, which may lead lower, weren't searched for. In that functional it lies at -0.76 eV from the clean slab and the free adsorbate.", "series": ["Core levels after adsorption of trimethylsilyl compounds, Me3SiX, on Ir(111), with a quarter layer of O in fcc hollows (2×2), changing the group X", "Core levels after adsorption of the methylchlorosilanes on Ir(111), with a quarter layer of O in fcc hollows (2×2), changing the number of Cl", "Core levels after adsorption of the methylsilanes on Ir(111), with a quarter layer of O in fcc hollows (2×2), changing the number of methyl groups", "Core levels after adsorption of the compounds SiX4 on Ir(111), with a quarter layer of O in fcc hollows (2×2), changing the ligands", "Core levels after adsorption of SiMe4 on metals with adsorbed O, changing the metal, with its usual cover of O"], "slab": "The slab was cut from the bulk crystal, with 4 atomic layers. The lowest 2 are held at the bulk's places. Here its cell has 64 Ir, 4 O, Si, 4 C and 12 H in all, on 1.02 nm², which makes 0.98 of the added species per nm².", "definition": "A binding energy is the energy that takes one electron out of that atom's core shell, with the other electrons relaxed and the nuclei held, as in the main line of an X-ray photoelectron spectrum (XPS). It counts from the Fermi level. For a shift from a gas, the clean face's work function is added. A shift is this line less the other, so that a positive one is a higher binding energy. Its initial-state part is the change in the depth of the shell's Kohn–Sham level without a hole, and its final-state part is the rest, which is negative where the hole is better screened. Satellites, multiplets and vibrations are left out.", "method": "Plane-wave PAW DFT in VASP 6.6.1, in r²SCAN, RPBE and PBEsol, all on that one structure, with a cutoff of 450 eV, real-space projectors, Gaussian smearing of 0.15 eV, a shifted 3×3 mesh, and the Coulomb kernel cut off across the vacuum. The PAW files are Ir, O, Si_GW, C and H. Each energy is the difference of two self-consistent total energies, with and without the hole (ΔSCF). The hole is spherical and has no spin, and the rest of the core is frozen. The runs have no spin. The electron goes to the Fermi level. Our own classical correction, for a charge and its mirror image with the calculated dipole, takes out the repulsion of the hole's periodic images. Charges are Bader's, from critic2, and count the hole's own. They're only a rough guide to a shift, since a hole makes its atom's basin swell, and the border between two atoms of one element moves easily. So a species' gain of Bader electrons overstates what the hole draws from the slab, most of all where its atom is bonded to the surface. A bond here is a distance within about 0.4 Å of the sum of two covalent radii.", "scale": "The calculation gives only differences, so each functional is made to match one measured line of each element, which no shift depends on: Si 2p3/2 at 107.1 eV in SiH4 gas (our estimate from the 107.3 eV that Ozaki et al., 2016 give for Si 2p, which we take for the doublet's centre); C 1s at 290.84 eV in CH4 gas (as given by Wang and Chong, 2025); Ir 4f7/2 at 60.8 eV from the Fermi level in iridium (as given by the X-Ray Data Booklet).", "known_errors": "Our lab check was on faces of metals, clean and with atoms or small molecules. r²SCAN missed 19 measured shifts of the substrate's own top atoms by 0.07 eV on average, or 20% of their mean size (RPBE by 0.06 eV and PBEsol by 0.06 eV), and by 0.1 at most, and had the right sign in 15 of the 15 of 0.2 eV or more. It missed 34 binding energies by 0.20 eV on average, or 0.05% (RPBE by 0.26 eV and PBEsol by 0.27 eV), and by 0.7 at most. In a change of those from one species or surface to another it missed by 0.29 eV, or 23% of the changes' mean size. That met our own marks. It had no case like this one, with such a species on this sort of substrate, so these values' errors may be larger. On the molecules by which we chose the PAW files, r²SCAN's shifts differed on average from those of all-electron PySCF, whose whole core relaxes, by 0.18 eV for Si (7%; 6 molecules; 0.11 eV in the final-state part alone) and 0.05 eV for C (1%; 10 molecules; 0.03 eV in the final-state part alone). No all-electron calculation has tested the frozen core of Ir. In tests on Al, Cu or Ru, a line moved by 0.02 eV on average and 0.07 at most with the holes twice as far apart, at the same coverage (6 holes, in PBEsol); by 0.01 eV on average and 0.02 at most with a finer k-mesh (6 holes, in PBEsol); by 0.04 eV on average and 0.14 at most with a cutoff of 600 eV and exact projectors (6 holes, in r²SCAN). At the top of a tall species the holes' distance moved one by 0.11 eV. No thicker slab of a metal was tested. No shift of a surface species from a free molecule was checked against measurements, and such a one also has the error of the face's vacuum level. The lines are for this coverage, and include the field of the species in the other cells. In three PBEsol tests outside metals, a quarter of the coverage moved a line by 0.14 to 0.37 eV, or 14 to 27% of the species' change to the vacuum level. A line also depends on its structure: bonds 0.02 Å shorter moved one molecule's Hf 4f by 0.22 eV.", "substrate": {"about": "Its own lines are of a hole in a supercell of 64 atoms of the bulk crystal, at the slab's calculated lattice. The scales' crystals have lattices of their own, so even a pure metal's line can differ a little from the one that sets its scale.", "binding_energy_eV": {"Ir 4f7/2": {"r²SCAN": 60.81, "RPBE": 60.81, "PBEsol": 60.81}}, "clean_face's_work_function_eV": {"r²SCAN": 5.71, "RPBE": 5.47, "PBEsol": 5.73}, "work_function_with_the_species_in_r²SCAN_eV": 4.96}, "lines": [{"line": "Si 2p3/2", "atom": "Si1", "which_is": "Si in SiMe4, bonded to 4 C", "atoms_like_it_with_itself": 1, "bond_lengths_ang": {"C": [1.86, 1.87, 1.87, 1.9]}, "height_over_the_clean_face's_outermost_heavy_atom_ang": 2.9, "binding_energy_eV": {"r²SCAN": 99.61, "RPBE": 99.72, "PBEsol": 99.63}, "shifts": [{"from": "free SiMe4's Si bonded to 4 C", "eV": {"r²SCAN": -0.38, "RPBE": -0.45, "PBEsol": -0.37}, "initial-state_part_in_r²SCAN_eV": 1.22, "final-state_part_in_r²SCAN_eV": -1.6}], "in_r²SCAN": {"bader_charge_without_and_with_the_hole_e": [2.78, 1.8], "species'_gain_of_bader_electrons_with_the_hole": 0.3, "correction_for_the_hole's_images_already_included_eV": -0.31}}, {"line": "C 1s", "atom": "C2", "which_is": "C in SiMe4, bonded to 3 H and Si", "atoms_like_it_with_itself": 3, "bond_lengths_ang": {"H": [1.09, 1.09, 1.09], "Si": [1.86]}, "height_over_the_clean_face's_outermost_heavy_atom_ang": 2.9, "doubt": "With a hole in every cell the work function is under 2 eV, so the species probably draws too many electrons. In one such test, putting the holes twice as far apart cut those by 30%, and the line by 0.11 eV.", "binding_energy_eV": {"r²SCAN": 283.5, "RPBE": 283.69, "PBEsol": 283.55}, "shifts": [{"from": "free SiMe4's C bonded to 3 H and Si", "eV": {"r²SCAN": -0.53, "RPBE": -0.56, "PBEsol": -0.51}, "initial-state_part_in_r²SCAN_eV": 0.86, "final-state_part_in_r²SCAN_eV": -1.39}], "in_r²SCAN": {"bader_charge_without_and_with_the_hole_e": [-0.73, -1.39], "species'_gain_of_bader_electrons_with_the_hole": 0.23, "range_of_the_like_atoms'_initial-state_shifts_from_this_one_eV": [0.0, 0.16], "correction_for_the_hole's_images_already_included_eV": -0.36}}, {"line": "C 1s", "atom": "C3", "which_is": "C in SiMe4, bonded to 3 H and Si", "atoms_like_it_with_itself": 1, "bond_lengths_ang": {"H": [1.09, 1.09, 1.13], "Si": [1.9]}, "height_over_the_clean_face's_outermost_heavy_atom_ang": 1.4, "binding_energy_eV": {"r²SCAN": 283.08, "RPBE": 283.18, "PBEsol": 283.15}, "shifts": [{"from": "free SiMe4's C bonded to 3 H and Si", "eV": {"r²SCAN": -0.94, "RPBE": -1.07, "PBEsol": -0.92}, "initial-state_part_in_r²SCAN_eV": 1.83, "final-state_part_in_r²SCAN_eV": -2.77}], "in_r²SCAN": {"bader_charge_without_and_with_the_hole_e": [-0.74, -1.44], "species'_gain_of_bader_electrons_with_the_hole": 0.36, "correction_for_the_hole's_images_already_included_eV": -0.08}}, {"line": "Ir 4f7/2", "atom": "Ir4", "which_is": "surface Ir bonded to H and 9 Ir", "atoms_like_it_with_itself": 1, "bond_lengths_ang": {"H": [1.95], "Ir": "2.71 to 2.73"}, "height_over_the_clean_face's_outermost_heavy_atom_ang": -1.2, "binding_energy_eV": {"r²SCAN": 60.32, "RPBE": 60.32, "PBEsol": 60.34}, "shifts": [{"from": "the substrate's own line", "eV": {"r²SCAN": -0.49, "RPBE": -0.49, "PBEsol": -0.47}, "initial-state_part_in_r²SCAN_eV": -0.52, "final-state_part_in_r²SCAN_eV": 0.03}], "in_r²SCAN": {"bader_charge_without_and_with_the_hole_e": [0.0, -0.15], "correction_for_the_hole's_images_already_included_eV": 0.0}}], "agreement_of_the_functionals": {"shifts_whose_sign_they_agree_on": 4, "shifts_whose_sign_they_disagree_on": 0, "their_mean_span": "0.08 eV, or 13% of the shifts' mean size"}, "clean_face's_top_atoms'_binding_energies_in_r²SCAN_eV": ["Ir bonded to O and 9 Ir, 1.2 Å deep: 60.71", "Ir bonded to 9 Ir, 1.3 Å deep: 60.08", "Ir bonded to 12 Ir, 3.4 Å deep: 60.88"], "structure": {"about": "In Å, with z along the outward normal. The atoms with lines are numbered, and the rest of the species and the slab's nearest atoms follow.", "cell_ang": [[10.844, 0.0, 0.0], [-5.422, 9.391, 0.0], [0.0, 0.0, 24.0]], "atoms": ["Si1 0.00 0.00 0.00", "C2 -0.17 1.86 0.00", "C3 1.06 -0.51 -1.50", "Ir4 0.94 -0.43 -4.15", "H 1.16 -1.59 -1.54", "H 2.03 -0.02 -1.49", "H 0.38 -0.10 -2.31", "C 0.93 -0.59 1.51", "H 1.92 -0.12 1.58", "H 0.38 -0.34 2.42", "H 1.07 -1.67 1.49", "H -0.69 2.21 0.90", "H -0.74 2.20 -0.87", "H 0.81 2.35 -0.03", "C -1.65 -0.86 -0.14", "H -1.53 -1.94 -0.24", "H -2.21 -0.49 -1.00", "H -2.26 -0.68 0.75", "O 0.93 -3.56 -2.93", "O 3.64 1.14 -2.93", "O -1.78 1.14 -2.94", "Ir 0.94 -1.99 -6.37", "Ir 2.29 0.35 -6.37", "Ir -0.41 0.35 -6.38", "Ir -0.49 -2.75 -4.14", "Ir 2.35 -2.75 -4.15", "Ir 2.23 1.97 -4.14", "Ir 3.66 -0.49 -4.15", "Ir -1.79 -0.50 -4.15", "Ir -0.37 1.97 -4.15"]}, "run_times": ["the ground state of a slab in VASP, in PBEsol and then RPBE and then r²SCAN (85 atoms): 2,047 s on 16 vCPUs (AMD EPYC).", "a core hole of a slab in VASP, in PBEsol and then RPBE and then r²SCAN, 4 runs (85 atoms): 1,480 to 5,092 s each on 16 vCPUs (AMD EPYC)."]}